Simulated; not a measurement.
{"formula": "Bi2Te2O5(TeO3)2", "space_group": "P2_1/c", "property": "Seebeck coefficient against doping and temperature", "of": {"carriers": "holes"}, "method": {"name": "Boltzmann equation at a constant relaxation time, on HSE06's bands without spin–orbit coupling, as our own script fitted them to its levels and r²SCAN's", "program": "The DFT code and BoltzTraP2 26.3.1", "known_error": "In our only tests with gaps over 1 eV in r²SCAN, on three oxides and TiCoSb, whose gaps reach 2.2 eV, it fell short of all 14 measured coefficients, typically by a third. Those tests were with spin–orbit coupling. Our checks add no k-points between the lines that a note describes, so a value can occasionally be off by several times what they show, above all where many bands cross near an edge, as in a supercell."}, "notes": ["Each mass is that of one parabolic band with as many holes and the same conductivity or Seebeck coefficient.", "The values without an axis are for grains of all orientations side by side. In so low a symmetry the axes are the conductivity's principal ones, which are found anew at each doping and temperature.", "While one sign of carrier conducts, the coefficient depends on how the relaxation time changes with energy, and not on its length. The second set of values has scattering in proportion to the density of states, which in doped crystals missed measurements by more, nearly always falling short, and sometimes had the wrong sign.", "Doping only moves the Fermi level in the static crystal's bands, which is crude at 10²¹ per cm³. Phonon drag and polarons are left out, and whether the crystal can be so doped or so heated isn't calculated.", "The remaining notes are on the crystal's structure and ground state.", "Without spin–orbit coupling, the gap in r²SCAN of a compound of Pb, Bi or Po can be far wider than the real one, as it is in PbTe and Bi₂Te₃.", "With spin–orbit coupling a gap in r²SCAN is usually too narrow, so it needn't be nearer the real one than the gap without."], "caution": "Some of these results are doubtful; see the notes after them.", "values": {"net_doping_per_cm3": [1e+18, 1e+19, 1e+20, 1e+21], "seebeck_coefficient_microvolt_per_K": {"300 K": [682, 483, 286, 94], "600 K": [742, 543, 345, 150], "900 K": [780, 581, 383, 187]}, "seebeck_coefficient_with_scattering_by_density_of_states_microvolt_per_K": {"300 K": [654, 455, 258, 70], "600 K": [720, 521, 324, 132], "900 K": [762, 563, 365, 172]}, "seebeck_coefficient_by_axis_microvolt_per_K": {"best conducting": {"300 K": [692, 493, 294, 91], "600 K": [742, 544, 345, 148], "900 K": [781, 582, 384, 189]}, "second": {"300 K": [670, 471, 273, 81], "600 K": [733, 534, 336, 146], "900 K": [774, 576, 378, 184]}, "third": {"300 K": [685, 487, null, null], "600 K": [null, null, null, null], "900 K": [null, null, null, null]}}, "conductivity_over_relaxation_time_1e18_per_ohm_m_s": {"300 K": [0.0048, 0.048, 0.47, 4.0], "600 K": [0.0036, 0.035, 0.35, 3.0], "900 K": [0.0028, 0.028, 0.28, 2.5]}, "conductivity_over_relaxation_time_by_axis_1e18_per_ohm_m_s": {"best conducting": {"300 K": [0.0059, 0.059, 0.58, 5.2], "600 K": [0.0045, 0.045, 0.44, 3.8], "900 K": [0.0036, 0.036, 0.35, 3.2]}, "second": {"300 K": [0.0058, 0.058, 0.57, 4.3], "600 K": [0.0039, 0.039, 0.38, 3.2], "900 K": [0.003, 0.03, 0.3, 2.7]}, "third": {"300 K": [0.0028, 0.028, null, null], "600 K": [null, null, null, null], "900 K": [null, null, null, null]}}, "fermi_level_below_the_valence_band_top_eV": {"300 K": [-0.15, -0.09, -0.03, 0.06], "600 K": [-0.35, -0.23, -0.11, 0.03], "900 K": [-0.57, -0.39, -0.21, -0.01]}, "conductivity_mass_in_electron_masses": {"300 K": [5.8, 5.8, 5.9, 7.1], "600 K": [7.9, 7.9, 8.1, 9.3], "900 K": [9.9, 9.9, 10, 11]}, "seebeck_mass_in_electron_masses": {"300 K": [4.3, 4.3, 4.2, 3.3], "600 K": [3.4, 3.4, 3.4, 3.0], "900 K": [3.1, 3.1, 3.0, 2.9]}, "highest_power_factor_over_relaxation_time_1e10_W_per_m_K2_s": {"300 K": 5.1, "600 K": 7.2, "900 K": 8.9}, "doping_at_that_power_factor_per_cm3": {"300 K": 4e+20, "600 K": 6e+20, "900 K": 1e+21}, "seebeck_coefficient_at_that_power_factor_microvolt_per_K": {"300 K": 179, "600 K": 188, "900 K": 187}, "gap_of_these_bands_eV": 4.07}, "structure": {"cell": {"a": 7.019, "b": 8.015, "c": 19.64, "beta": 105.76}, "sites": [["Bi", "4e", 0.143, 0.1183, 0.0778], ["Bi", "4e", 0.347, 0.6106, 0.915], ["Te", "4e", 0.0351, 0.1643, 0.2542], ["Te", "4e", 0.1827, 0.6431, 0.0722], ["Te", "4e", 0.3395, 0.1197, 0.926], ["Te", "4e", 0.4874, 0.0846, 0.7424], ["O", "4e", 0.0571, 0.6762, 0.9702], ["O", "4e", 0.0637, 0.6466, 0.3444], ["O", "4e", 0.0991, 0.0717, 0.958], ["O", "4e", 0.2062, 0.5226, 0.7666], ["O", "4e", 0.2077, 0.154, 0.7493], ["O", "4e", 0.2439, 0.169, 0.3925], ["O", "4e", 0.321, 0.6544, 0.5836], ["O", "4e", 0.3673, 0.519, 0.0373], ["O", "4e", 0.3856, 0.6033, 0.1885], ["O", "4e", 0.4616, 0.1724, 0.0218], ["O", "4e", 0.4765, 0.224, 0.6649]], "relaxed_in": "r²SCAN", "starting_structure": "a measured one from the Crystallography Open Database"}, "ground_state": {"method": "r²SCAN", "program": "dft", "energy_above_hull_meV_per_atom": 0, "magnetic_order": "none"}, "notes_on_the_results": {"notes": ["The holes are so heavy that they may hop rather than move in bands, which the calculation assumes.", "The bands are r²SCAN's, corrected by a fit to HSE06's own levels at 33 k-points. Near the edges the fit misses a point that is left out of it by about 4 meV, on average.", "The bands have a gap of 4.07 eV, against a gap of 3.32 eV in r²SCAN.", "These bands leave out spin–orbit coupling, which in so large a cell could need more than the 108 GiB of memory that we gave a run. It would change the coefficient wherever it splits or moves a band's edge. In the DFT code's r²SCAN, the bands have a gap of 3.04 eV with it, and a gap of 3.32 eV without.", "The sums count the calculated bands' states within 1.2 eV of the band edges, with BoltzTraP2's limit on the Fermi function's argument (fd._FD_XMAX) set to 60. For the second set, our script finds the mean squared velocity at each energy in bins of 0.005 meV, on up to eight randomly shifted k-meshes.", "BoltzTraP2 interpolated the bands from 588 k-points that symmetry leaves distinct, and misses further points near the edges by about 2 meV. The crystal's lattice planes lie up to 18.9 Å apart, so each k-point near a band edge was put on a line of 16 across the zone, at right angles to those planes. As a check, the sums were repeated with lines of half as many, and with a Fourier series that is smoother from one line to the next, each time with other random shifts. That changes the given tables of Seebeck coefficients and conductivities by 5% or less, with a coefficient's size taken as at least 86 μV/K and at most 500. Any that it changes by over 5%, or doesn't give, is null, as is an axis's coefficient wherever its conductivity is. So is any mass or power factor that rests on one, or itself changes by over 10%, or whose best doping isn't settled.", "The highest power factor is sought among the dopings of 10¹⁷ to 10²¹ per cm³ that give the coefficient the carriers' own sign, and leave the Fermi level within 0.5 eV of the gap. At 900 K it is still rising at one of those limits.", "The remaining notes are on the crystal's structure and ground state.", "The ground state's band edges weren't searched for again with spin–orbit coupling, so its gap with that may be too wide."]}, "run_times": {"this_property": ["r²SCAN single point with band energies, 7 runs (68 atoms, 12 k-points): from 17 s (bands at 4 k-points) to 69 s (bands at 28 k-points) on 16 vCPUs, summing to 4.8 min.", "Gaussian-process model of a hybrid's correction to the bands, 3 runs: 1 s each on 4 vCPUs (AMD EPYC), summing to 3 s.", "HSE06 single point with band energies, 5 runs (68 atoms, 4 k-points, bands at 6 k-points, light settings): 37 to 83 s each on 32 vCPUs, summing to 4.7 min.", "r²SCAN single point with band energies, 11 runs (68 atoms, 12 k-points): from 76 s to 4.9 min (both of those: bands at 47 k-points) on 16 vCPUs (Intel Xeon), summing to 24 min.", "BoltzTraP2, band interpolation and Boltzmann transport, 3 runs (68 atoms, 39 bands): from 21 s (300 irreducible k-points) to 71 s (588 irreducible k-points) on 4 vCPUs (AMD EPYC), summing to 2.3 min.", "Together these used 10 vCPU-hours."]}}